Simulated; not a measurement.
{"formula": "ZrAl2", "space_group": "P6_3/mmc", "property": "relaxed structure and ground state", "method": {"name": "revPBE+D3", "program": "dft", "in_general": "The crystal is relaxed with density functional theory in a plane-wave PAW code, using revPBE+D3, with spin. That is revPBE, a GGA functional, with the D3(BJ) correction for dispersion forces. DFT starts from a learned potential's guess (PET-MAD or PET-OMat) where that lies near the starting structure, and from the starting structure too where the guess goes far. A few collinear magnetic orders are tried wherever a moment survives, and the relaxation keeps the starting symmetry unless such an order lowers it. All this is at 0 K, for perfectly ordered crystals, without zero-point energy, spin–orbit coupling or a Hubbard U."}, "structure": {"cell": {"a": 5.209, "c": 8.604}, "sites": [["Zr", "4f", "1/3", "2/3", 0.0645], ["Al", "2a", 0, 0, 0], ["Al", "6h", 0.8292, 0.6584, 0.25]], "relaxed_in": "revPBE+D3", "starting_structure": "a calculated one from the Materials Project", "before_relaxation": {"space_group": "P6_3/mmc", "cell": {"a": 5.276, "c": 8.739}, "sites": [["Zr", "4f", "1/3", "2/3", 0.0651], ["Al", "2a", 0, 0, 0], ["Al", "6h", 0.8293, 0.6586, 0.25]]}}, "values": {"volume_Å3_per_atom": 16.85, "density_g_per_cm3": 4.77, "formation_energy_eV_per_atom": -0.579, "band_gap_eV": 0.0, "magnetic_order": "none"}, "notes_on_the_results": {"notes": ["Relaxed ZrAl₂: space group P6_3/mmc, 12 atoms in the primitive cell, 16.85 Å³ per atom, 4.77 g/cm³", "Neighbours: Zr has 12 Al (6 at 3.05, 3 at 3.06 and 3 at 3.08 Å) and 4 Zr (1 at 3.19 and 3 at 3.21 Å). Al1 has 6 Al at 2.65 Å and 6 Zr at 3.06 Å [icosahedron]. Al2 has 6 Al (2 at 2.54, 2 at 2.65 and 2 at 2.67 Å) and 6 Zr (4 at 3.05 and 2 at 3.08 Å) [icosahedron].", "Formation energy: −0.579 eV per atom, from hcp Zr (space group P6_3/mmc) and fcc Al (space group Fm-3m).", "Magnetism: no moments. No lower state came from starting with parallel spins.", "Band gap (revPBE+D3): none, so it is a metal. The density of states at the Fermi level, averaged over about 0.1 eV, is 0.36 per eV per atom."]}, "run_times": {"this_calculation": ["revPBE+D3 single point, 5 runs (12 atoms): from 4 s (196 k-points, light settings) to 12 s (75 k-points, spin-polarised) on 4 vCPUs, summing to 37 s.", "revPBE+D3 relaxation (12 atoms, 245 k-points, 6 steps): 12 s on 4 vCPUs (Intel Xeon).", "revPBE+D3 single point with band energies (12 atoms, 320 k-points, bands at 125 k-points): 9 s on 4 vCPUs (AMD EPYC).", "s-dftd3, D3 dispersion energies at several volumes (12 atoms): 1 s on 4 vCPUs (AMD EPYC).", "Together these used 3.9 vCPU-minutes."]}}